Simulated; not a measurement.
{"formula": "Bi2MnTe4", "space_group": "R-3m", "property": "the electronic and static permittivities, Born charges and optical vibrations at Γ", "method": {"name": "the dielectric response, starting from the crystal as relaxed in PBEsol", "program": "our DFT code", "run_in": "PBEsol", "as_run": ["Our DFT code calculated the response to a field and the vibrations at Γ by perturbation theory in PBEsol, for the relaxed crystal, in its magnetic order and averaged over that order's domains. The k-mesh may be coarse for the vibrations. It wasn't refined further, since a small error in their forces would change the static permittivity by under 4%."], "by_quantity": ["birefringence: PBEsol, of the electrons alone, at long wavelengths; in size", "refractive index: PBEsol, of the electrons alone, at long wavelengths"], "in_general": "Perturbation theory gives the electronic permittivity and, except in most magnets, the Born charges. Where it can't take the ground state's functional, another stands in. Harmonic vibrations give the ions' part. Against measurements, r²SCAN's electronic permittivity was typically 5% off (HSE06's 2%), at worst 31% high or 66% low, and the top frequency 3%. Across 120 crystals, r²SCAN's static permittivity was typically 4% off below 20, and 21% above. Our DFT code gives the electrons' response and force constants. A repeat uses VASP. Our own scripts take slopes where runs give only forces or Berry phases, impose symmetry and sum rules, find the modes, and apply Gonze and Lee's formulas."}, "caution": "Some of these results are doubtful; see the notes after them.", "values": {"electronic_permittivity": 31.63, "static_permittivity": 62.6, "refractive_index": 5.624, "birefringence": 0.124, "lowest_optical_vibration_at_Γ_in_cm⁻¹": 31, "highest_vibration_at_Γ_without_the_longitudinal_shift_in_cm⁻¹": 149, "highest_vibration_at_Γ_with_the_longitudinal_shift_in_cm⁻¹": 149}, "structure": {"cell": {"a": 4.272, "c": 40.385}, "sites": [["Bi", "6c", 0, 0, 0.4225], ["Mn", "3a", 0, 0, 0], ["Te", "6c", 0, 0, 0.1328], ["Te", "6c", 0, 0, 0.297]], "relaxed_in": "PBEsol", "starting_structure": "a measured one from the Crystallography Open Database"}, "notes_on_the_results": {"notes": ["Our DFT code calculated the response to a field and the vibrations at Γ by perturbation theory in PBEsol, for the relaxed crystal, in its magnetic order and averaged over that order's domains. The k-mesh may be coarse for the vibrations. It wasn't refined further, since a small error in their forces would change the static permittivity by under 4%.", "Electronic permittivity ε∞, with the ions held: 32.09 in the plane of a and b and 30.71 along c, with a mean of 31.63. Well below the gap and above the vibrations, the mean gives a refractive index of 5.624, and the birefringence is 0.124, with the lower index for a field along c. In PBEsol, whose gaps are usually too narrow, the least direct gap is only 0.46 eV, and spin–orbit coupling is left out, so the index and the figures that follow from it may be far off.", "Born charges in e, as means over directions: Bi +5.39 (principal values +3.66, +6.25 and +6.25), Mn +3.90, Te1 −2.80 (principal values −3.59, −3.59 and −1.22), Te2 −4.54.", "Static permittivity, with the ions free and the cell held: 72.3 in the plane of a and b and 43.1 along c, with a mean of 62.6. Of the 31.0 that the ions add to the mean, 12.6 comes from the vibration at 56 cm⁻¹ (kinetic energy 57% Te, 31% Bi and 12% Mn) and 11.9 from that at 96 cm⁻¹ (64% Te, 24% Bi and 13% Mn). The polar vibrations' mean frequency, weighted by what each adds and taken over inverse squares, is 73 cm⁻¹.", "Optical vibrations at Γ, without the longitudinal shift, in cm⁻¹: 31 (×2), 47, 56* (×2), 78 (×2), 81*, 96* (×2), 108 (×2), 113, 128*, 130* (×2), 146, 149*. Those marked * are infrared-active. The lowest one's kinetic energy is 68% Bi and 32% Te, and the highest one's 37% Te, 32% Bi and 31% Mn. With the field that a long polar wave brings, the highest frequency in any direction is 149 cm⁻¹, and that vibration's kinetic energy is 42% Mn, 32% Te and 26% Bi."], "on_the_method": {"caveats": ["In PBEsol, whose gaps are usually too narrow, the least direct gap is only 0.46 eV, and spin–orbit coupling is left out, so the index and the figures that follow from it may be far off."]}}, "run_times": {"this_calculation": ["Our DFT code, PBEsol DFPT Γ-point phonons, permittivity and Born charges with their ground state (14 atoms, 96 k-points, 1,024-point k-mesh for the field's response in a reduced basis, spin-polarised): 21 min on 32 vCPUs (AMD EPYC).", "Our DFT code, PBEsol DFPT permittivity and Born charges with their ground state (14 atoms, 360 k-points, spin-polarised): 38 min on 32 vCPUs (AMD EPYC).", "Together these used 32 vCPU-hours."]}}